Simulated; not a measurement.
{"step": "cyclo[C(CH3)CH2CH2CH2CH2]* → cyclo[C(CH3)CH2CH2CH2CH]* + H*", "face": "ZrSi₂(021)", "about": "Part of a network of reactions for the thermal atomic layer deposition of ZrSi2 on itself. The slab was cut from the crystal at rev-vdW-DF2's lattice (a = 3.698, b = 14.789, c = 3.674 Å), and is 8.9 Å thick, with its lowest 56% of atoms held and Si outermost. In rev-vdW-DF2 it had the lowest surface energy, by only 2.8%, of 36 endings of 9 low-index faces that aren't polar, each in its smallest cell, at chemical potentials midway between those of the film's equilibria with its two neighbouring solids. In rev-vdW-DF2's tests of this slab with Cl, CO and an adatom, a finer k-mesh than the energies' moved an energy of adsorption by up to 0.02 eV (1.3%), a wider cell (where the site was the same) by 0.03 eV (2.3%), and more held layers by 0.10 eV (7.1%), where the percentages are of those energies' mean size. By rev-vdW-DF2's static energies this ending would take up more Si even at the film's Si-poor limit, so a lone fragment here binds to a face that would probably be partly covered.", "method": "Plane-wave PAW DFT in our DFT code. rev-vdW-DF2 made the structures and vibrations, from starts that learned potentials proposed, and r²SCAN+rVV10, optB88-vdW and RPBE are single points on those structures. optB88-vdW is close kin to rev-vdW-DF2, so their agreement shows little, and RPBE has no dispersion, so it binds large fragments too weakly. A star marks what is adsorbed. Each fragment is alone in its cell on a clean face, where a film that grows is crowded and rough. Energies are electronic, with no zero-point energy unless they say so. The slab is Zr18Si36, with its lowest 30 atoms held, in a cell of 0.92 nm² by 27.5 Å, with a dipole correction. Its k-mesh is 2×2 shifted for structures and 3×3 for energies, which are extrapolated from a Gaussian smearing of 0.2 eV. Each energy had a search for lower electronic states. rev-vdW-DF2's also tested for a magnet, and the other methods have spin only where it found one. Wavenumbers are with the slab held still, so by the reduced mass the stretch of a bond to one of its atoms is too low, by up to about half where that atom is much the lighter. Reactants and products are each at their lowest found, and apart, from runs that aren't among those timed here. Atoms count as bonded within 1.22 times the sum of their covalent radii plus 0.1 Å, and hollows of different stacking aren't told apart.", "search": "The learned potential PET-MAD began 18 scans and 40 guesses with the bonds half made, and refined the lowest, which it also tried at 24 other places. Another learned potential climbed from 32 copies of the lowest tops. DFT tried 3 of the lowest paths, and a lower one may exist. Moves between sites and conformers are taken to be faster than the step. One calculator jumped between all these structures, which is the likely cause of any warning on its trajectory's energy.", "known_errors": ["Against 15 barriers of small molecules on Ru, Rh, Ir and NiAl, derived from measurements (three are those of functionals that match molecular beams, one of them RPBE), the mean absolute error was 0.41 eV (46% of the mean size) in rev-vdW-DF2, 0.50 (55%) in r²SCAN+rVV10, 0.35 (39%) in optB88-vdW and 0.16 (18%) in RPBE. On average rev-vdW-DF2 put the 7 from the gas 0.56 eV (77%) too low, the 5 splittings on the surface 0.29 eV (31%) too low and the 3 recombinations 0.28 eV (22%) too high. In rev-vdW-DF2, 29 differences between them of over 0.2 eV (0.87 on average) were 58% off, and 86% had the right sign. So rev-vdW-DF2 missed our pass mark (0.2 eV and 25%, with differences under 50% off and 85% right in sign). RPBE met it. Trends between faces are barely tested. No measured case had a halogen, a precursor or a large ligand, or was on Mo or a silicide.", "A random 162 steps were searched again on PET-MAD alone, about three times as hard and from another seed. In rev-vdW-DF2 its top was over 0.1 eV lower (about 14% of a typical barrier) in 24, and that much higher in 11. Only 10 of the lower ones were converged saddles that lead to the products, and those were at most 0.5 eV lower.", "As a test of the program alone, VASP made r²SCAN+rVV10 single points on the same structures for 1099 steps of smaller fragments without spin. Its barriers differed from our DFT code's by a mean 0.004 eV (0.6% of their mean size), and by at most 0.03."], "outcome": "The top is a saddle that was converged on DFT's forces, with a negative curvature along its mode. DFT relaxations from its two sides gave the structures before and after it. Those could stop at 0.05 eV/Å, so either may be a shelf and no true minimum.", "top_above_the_reactants_eV": {"rev-vdW-DF2": 1.29, "r²SCAN+rVV10": 1.44, "optB88-vdW": 1.34, "RPBE": 1.54, "range": "0.25 eV, 18% of their mean size (0.15 eV without RPBE)"}, "reaction_energy_eV": {"rev-vdW-DF2": 0.02, "r²SCAN+rVV10": -0.04, "optB88-vdW": 0.06, "RPBE": 0.22, "range": "0.26 eV, of values near zero (0.10 eV without RPBE)", "signs": "differ"}, "rates": {"about": "By transition-state theory, at kT/h over the highest in free energy of the top and the two sides, with no tunnelling, diffusion or count of equivalent paths. Where two fragments meet, a constant is per site, and is to be multiplied by both coverages. The adsorbate's atoms vibrate harmonically on a rigid slab, with imaginary modes and those under 50 cm⁻¹ raised to that, which understates the entropy of what is loosely bound.", "°C": [200, 300, 400], "forward": {"rev-vdW-DF2_zero_point_change_to_the_top_eV": -0.21, "rev-vdW-DF2_prefactor_over_the_top_at_300_°C_per_s": "1.0e+12", "log10_rate_constant_per_s": {"rev-vdW-DF2": [0.5, 2.5, 4.0], "r²SCAN+rVV10": [-1.1, 1.2, 2.9], "optB88-vdW": [-0.1, 2.0, 3.6], "RPBE": [-2.2, 0.3, 2.1], "range": [2.7, 2.2, 1.9], "range_without_RPBE": [1.6, 1.3, 1.1]}}, "backward": {"rev-vdW-DF2_zero_point_change_to_the_top_eV": -0.06, "rev-vdW-DF2_prefactor_over_the_top_at_300_°C_per_s": "5.1e+12", "log10_rate_constant_per_s": {"rev-vdW-DF2": [-0.2, 2.1, 3.7], "r²SCAN+rVV10": [-2.4, 0.3, 2.2], "optB88-vdW": [-0.3, 2.0, 3.7], "RPBE": [-0.7, 1.7, 3.4], "range": [2.2, 1.8, 1.5], "range_without_RPBE": [2.2, 1.8, 1.5]}}}, "in_rev-vdW-DF2": {"apart": {"cyclo[C(CH3)CH2CH2CH2CH2]*": "C to 1 Si", "cyclo[C(CH3)CH2CH2CH2CH]*": "C to 1 Si (×2)", "H*": "H to 1 Si and 1 Zr"}, "along_the_path": {"before": {"eV_against_the_top_on_the_structures_mesh": -1.24, "parting_C15–H17_Å": 1.12, "bonded": "C to 1 Si; H to 1 Zr"}, "top": {"eV_against_the_top_on_the_structures_mesh": 0.0, "parting_C15–H17_Å": 1.85, "bonded": "C to 1 Si; C to 1 Zr; H to 1 Zr; H to 1 Si and 1 Zr"}, "after": {"eV_against_the_top_on_the_structures_mesh": -0.24, "parting_C15–H17_Å": 3.19, "bonded": "C to 1 Si; C to 1 Si and 1 Zr; H to 1 Si and 2 Zr"}}, "at_the_top": {"bonds_to_the_slab_Å": {"C5–Si(s)": [1.95], "C15–Zr(s)": [2.44], "H16–Zr(s)": [2.34], "H17–Si(s)": [1.75], "H17–Zr(s)": [2.05]}, "own_bonds_Å": {"C1–C5": 1.54, "C5–C6": 1.56, "C6–C9": 1.55, "C9–C12": 1.53, "C5–C15": 1.52, "C12–C15": 1.51}, "bader_charge_e": -1.25, "bader_charges_e": {"C1": 0.01, "C5": -0.56, "C6": 0.02, "C9": 0.03, "C12": 0.04, "C15": -0.28}, "work_function_eV": {"clean": 4.95, "with_it": 4.28}, "d_band_centre_of_the_bonded_atoms_when_clean_eV": 1.31, "largest_move_of_a_slab_atom_Å": 0.19, "wavenumbers_cm-1": "619i 71 89 106 125 198 229 253 287 305 401 471 574 675 737 785 800 847 872 897 951 964 981 1015 1030 1054 1115 1131 1153 1197 1202 1259 1276 1287 1298 1345 1419 1423 1428 1432 1439 2743 2880 2890 2897 2899 2908 2958 2962 2976 2991", "structure_Å": "C1 0.00 0.00 2.15; H2 0.97 -0.52 2.16; H3 0.15 0.99 1.70; H4 -0.32 0.15 3.20; C5 -1.05 -0.83 1.39; C6 -1.36 -2.14 2.18; H7 -1.24 -3.05 1.56; H8 -0.65 -2.24 3.01; C9 -2.81 -2.01 2.68; H10 -3.48 -2.60 2.03; H11 -2.94 -2.40 3.71; C12 -3.17 -0.53 2.55; H13 -2.83 0.04 3.44; H14 -4.26 -0.35 2.48; C15 -2.39 -0.10 1.33; H16 -2.27 1.01 1.24; H17 -3.91 -0.56 0.37; Si(s) -0.51 -1.05 -0.47; Zr(s) -2.85 0.56 -0.98; Si(s) -5.50 0.08 0.02"}}, "run_times": ["a search for a fragment's poses with the learned potential PET-MAD (71 atoms): 469 s on 16 vCPUs (Intel Xeon).", "a search for a step's saddles with the learned potential PET-MAD (71 atoms): 556 s on 16 vCPUs (Intel Xeon).", "rev-vdW-DF2 search for a saddle and its ends in our DFT code, with the learned potential PET-MAD choosing the steps (71 atoms): 976 s on 16 vCPUs (Intel Xeon).", "rev-vdW-DF2 relaxation of a slab in our DFT code (54 atoms): 18 s on 16 vCPUs (AMD EPYC).", "rev-vdW-DF2 single point on a slab in our DFT code, with a search for lower electronic states, 3 runs (54 to 71 atoms): 10 to 330 s each on 16 vCPUs (AMD EPYC, Intel Xeon).", "r²SCAN+rVV10 single point on a slab in our DFT code, with a search for lower electronic states, 2 runs (54 to 71 atoms): 70 to 227 s each on 16 vCPUs (AMD EPYC, Intel Xeon).", "optB88-vdW single point on a slab in our DFT code, with a search for lower electronic states, 2 runs (54 to 71 atoms): 28 to 75 s each on 16 vCPUs (AMD EPYC, Intel Xeon).", "RPBE single point on a slab in our DFT code, with a search for lower electronic states, 2 runs (54 to 71 atoms): 19 to 42 s each on 16 vCPUs (AMD EPYC, Intel Xeon).", "searches for saddles and their ends with a learned potential, and not DFT (71 atoms): 22 s on one shared H100.", "rev-vdW-DF2 force constants of an adsorbate by finite differences in our DFT code, 3 runs (71 atoms): 317 to 628 s each on 16 vCPUs (AMD EPYC, Intel Xeon)."]}